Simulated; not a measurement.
{"formula": "WRu2Ir", "space_group": "Ama2", "property": "plasma frequency and Fermi velocity", "method": {"name": "r²SCAN", "program": "The DFT code and BoltzTraP2 26.3.1", "known_error": "In our tests on 28 metals, its plasma frequencies missed the measured ones by 13% in the median and were mostly too high, most of all in the magnets Fe and FeSn, at 1.7 and 2.6 times the measured."}, "notes": ["BoltzTraP2 interpolated the bands from 2031 irreducible k-points. The sums over the Fermi surface are at 300 K, without spin–orbit coupling. The plasma frequency is Drude's, unscreened. All electrons are taken to have one mean free path λ, which isn't calculated. Correlations that make electrons heavier are left out."], "values": {"plasma_frequency_eV": 4.67, "rms_fermi_velocity_1e5_m_per_s": 4.24, "resistivity_times_mean_free_path_1e-16_ohm_m2": 11.2, "lowest_plasma_frequency_eV": 4.49, "highest_plasma_frequency_eV": 4.81, "resistivity_times_mean_free_path_along_best_axis_1e-16_ohm_m2": 10.8, "resistivity_times_mean_free_path_along_worst_axis_1e-16_ohm_m2": 11.9}, "structure": {"cell": {"a": 4.354, "b": 9.502, "c": 5.473}, "sites": [["W", "4b", 0.25, 0.1675, 0], ["Ru", "4b", 0.25, 0.1666, 0.4978], ["Ru", "4b", 0.25, 0.4159, 0.7488], ["Ir", "4b", 0.25, 0.4165, 0.2465]], "relaxed_in": "r²SCAN", "starting_structure": "a calculated one from the Open Quantum Materials Database"}, "ground_state": {"method": "r²SCAN", "program": "dft", "energy_above_hull_meV_per_atom": 13, "magnetic_order": "none"}, "notes_on_the_results": {"notes": ["The plasma frequency is 4.81 eV along a, 4.71 along c and 4.49 along b, with a root mean square of 4.67. On their own k-mesh, these sums have 0.66 states per eV and atom at the Fermi level.", "The resistivity times λ is 10.8 × 10⁻¹⁶ Ω m² along a, 11.0 along c and 11.9 along b, with a harmonic mean of 11.2.", "The remaining notes are on the crystal's structure and ground state.", "The crystal lies 13 meV per atom above another structure of this formula, one built by analogy with a form of WOs₂Ir, in space group Cmcm."]}, "run_times": {"this_property": ["r²SCAN single point with band energies (8 atoms, 441 k-points, bands at 125 k-points): 28 s on 4 vCPUs (Intel Xeon).", "r²SCAN single point with band energies, 7 runs (8 atoms, 441 k-points): from 11 s (bands at 320 k-points) to 22 s (bands at 1,016 k-points) on 16 vCPUs (AMD EPYC), summing to 1.9 min.", "BoltzTraP2, band interpolation and Boltzmann transport, 4 runs (8 atoms, 9 bands): from 10 s (125 irreducible k-points) to 29 s (2,031 irreducible k-points) on 4 vCPUs (AMD EPYC), summing to 65 s.", "Together these used 37 vCPU-minutes."]}}